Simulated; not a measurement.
{"material": "amorphous Ge₁₁As₆Se₇₄Te₉", "family": "selector and phase-change alloys", "design": {"base": "Se", "second": "Ge", "second_percent": 11, "third": "As", "third_percent": 6, "fourth": "Te", "fourth_percent": 9}, "nominal_atomic_percent": {"As": 6.0, "Ge": 11.0, "Se": 74.0, "Te": 9.0}, "method": "One cell of this glass, which learned potentials quenched from the melt and DFT then relaxed. One cell's values scatter about the glass's. The melts were cooled under a load, which was chosen to bring six trial glasses near their measured densities. So fast a quench leaves more disorder than a real glass has, and the composition may really crystallise or unmix. VASP then calculated the cells in r²SCAN+rVV10 at one k-point, without spin. A cell counts as relaxed if no force is over 0.15 eV/Å. A learned potential proposes how the ions follow a strain or a field, and directions in which it slides are pinned. That can leave one cell's modulus a fifth too high. The moduli are Voigt's averages, an upper bound. Neighbours are counted within 0.4 Å of the sum of their covalent radii but not across four-membered rings, and their means are over the atoms. The mean bond length averages each kind of bond's median. The formation energy is from the elements' crystals and molecules, whose runs had their own cutoff and k-meshes, with no correction. The electrons' responses are plain r²SCAN's. The spectrum is of independent electrons on a finer mesh, with the empty bands raised by HSE06's shift. Tauc's line is fitted where α is 100,000 to 400,000 per cm. The index is at 1550 nm, from that spectrum alone. The index leaves out the defects' absorption, below the Tauc gap or under 0.25 eV in r²SCAN. A nearly gapless cell's index can be a fifth from the others'.", "check_against_measurements": {"summary": "Against measurements on chalcogenide films and glasses, this method's mean error, and its root-mean-square error in a change, were: density 3% low and 4% (32 cases, and 1 with no value); Young's modulus 14% low and 20% (32 cases); index 7% high and 11% (18 cases); dielectric constant κ 4% high and 24% (8 cases, and 2 with no value); Tauc gap 22% low and 29% (27 cases). Over amorphous materials of all sorts, they were 1% high and 2% for 50 bond lengths, and 1% high and 13% for 53 coordination numbers. Between like materials the Tauc gap did no better than predicting no change. There were too few cases to judge dielectric constant κ. No formation energy or thermal conductivity was compared.", "properties": {"density": {"bar": "met", "least_change_taken_as_resolved": "10%"}, "Young's modulus": {"bar": "missed, with an error in a change of 20%, against a bar of 13% and 44% for predicting no change", "least_change_taken_as_resolved": "22%"}, "refractive index": {"bar": "missed, with an error in a change of 11%, against a bar of 3.5% and 22% for predicting no change", "least_change_taken_as_resolved": "13%"}, "mean bond length": {"bar": "missed, with an error in a change of 2.7% among films, against a bar of 2% and 22% for predicting no change", "least_change_taken_as_resolved": "4%"}, "mean coordination number": {"bar": "missed, with an error in a change of 13% (15% among films), against a bar of 10% and 69% for predicting no change", "least_change_taken_as_resolved": "17%"}}, "failed": {"Tauc gap, between like materials": "an error in a change of 29%, against a bar of 9% and 24% for predicting no change"}}, "atoms_in_the_cell": {"As": 6, "Ge": 11, "Se": 74, "Te": 9}, "density_g_per_cm3": 4.39, "youngs_modulus_gpa": 12.685, "mean_coordination": 2.3, "mean_bond_length_angstrom": 2.413, "formation_energy_ev_per_atom": -0.03, "static_dielectric_constant": 8.964, "refractive_index": 2.705, "tauc_gap_ev": 1.415, "bulk_modulus_gpa": 10.36, "shear_modulus_gpa": 4.894, "electronic_dielectric_constant": 7.033, "hse06_gap_between_levels_at_gamma_ev": 1.548, "failures": [], "structure_from_the_learned_potential": {"cubic_cell_side_angstrom": 14.547, "positions_angstrom": {"As": [[8.697, 7.642, 3.408], [10.711, 0.846, 10.523], [3.135, 2.647, 9.711], [10.214, 14.369, 1.074], [12.436, 1.812, 7.977], [12.225, 4.189, 1.795]], "Ge": [[5.947, 9.434, 0.012], [8.057, 11.985, 13.787], [0.113, 8.723, 4.002], [3.138, 2.83, 1.831], [12.827, 8.246, 1.686], [0.064, 1.761, 0.338], [4.316, 13.488, 6.4], [1.519, 14.037, 8.996], [1.729, 6.705, 8.728], [4.616, 5.115, 7.777], [3.837, 14.077, 2.997]], "Se": [[7.379, 4.749, 13.82], [6.391, 14.444, 7.163], [2.07, 14.249, 11.316], [9.54, 5.765, 4.732], [6.468, 9.406, 2.325], [11.531, 10.262, 7.154], [9.999, 7.064, 6.661], [14.457, 5.014, 1.574], [13.957, 9.76, 12.962], [2.3, 4.975, 7.204], [5.452, 10.592, 8.74], [12.885, 1.968, 10.409], [10.75, 10.743, 4.996], [13.979, 6.918, 9.095], [11.163, 14.336, 5.472], [3.971, 4.213, 3.53], [4.692, 11.571, 5.027], [12.644, 7.463, 3.935], [4.905, 6.756, 9.51], [9.627, 7.167, 1.217], [12.345, 2.477, 0.074], [7.859, 9.691, 13.201], [10.895, 11.997, 8.632], [9.56, 2.451, 11.938], [0.506, 10.531, 5.48], [7.829, 12.648, 6.808], [14.095, 5.633, 11.112], [4.136, 0.664, 10.698], [6.642, 2.509, 4.522], [1.619, 1.644, 8.06], [13.876, 13.149, 8.768], [2.888, 4.15, 14.407], [2.79, 8.613, 0.667], [5.826, 12.816, 3.396], [0.984, 2.095, 2.528], [9.214, 5.598, 8.437], [4.46, 0.964, 1.226], [3.21, 0.565, 5.059], [8.109, 1.027, 0.754], [6.508, 6.983, 2.618], [1.832, 7.112, 3.944], [8.975, 2.463, 4.554], [4.601, 7.547, 14.089], [12.644, 10.597, 11.215], [5.961, 13.042, 13.537], [9.043, 12.289, 1.398], [1.238, 8.552, 12.076], [10.047, 1.669, 8.341], [1.703, 12.895, 0.222], [13.338, 12.884, 11.04], [2.973, 6.131, 10.712], [4.725, 10.442, 11.037], [10.819, 9.163, 0.886], [2.885, 12.418, 7.964], [11.141, 13.819, 13.436], [14.459, 9.962, 1.971], [1.653, 2.53, 13.233], [1.994, 12.616, 2.525], [4.508, 11.339, 14.341], [9.338, 13.044, 12.112], [6.256, 3.966, 2.615], [5.159, 2.905, 8.445], [13.6, 6.63, 0.105], [7.594, 2.691, 10.637], [10.812, 7.127, 11.771], [9.199, 0.133, 4.174], [12.441, 4.101, 7.237], [12.311, 2.6, 3.626], [3.371, 8.571, 2.972], [6.097, 5.551, 6.019], [14.19, 13.988, 0.032], [6.926, 8.901, 7.878], [2.526, 8.783, 7.951], [0.306, 9.554, 7.571]], "Te": [[8.816, 3.447, 1.137], [2.251, 10.785, 11.209], [5.859, 8.082, 5.727], [8.397, 11.651, 9.105], [5.967, 3.058, 12.622], [8.647, 6.971, 10.428], [12.235, 12.591, 4.032], [13.973, 3.612, 5.277], [11.743, 4.704, 11.247]]}}, "structure_relaxed_by_dft": {"cubic_cell_side_angstrom": 14.608, "positions_angstrom": {"As": [[8.735, 7.676, 3.441], [10.756, 0.964, 10.529], [3.024, 2.677, 9.723], [10.119, 14.424, 1.055], [12.592, 1.809, 7.936], [12.293, 4.141, 1.872]], "Ge": [[5.979, 9.534, 14.505], [8.041, 12.12, 13.62], [0.181, 8.877, 4.012], [3.205, 2.793, 1.909], [12.945, 8.318, 1.67], [0.107, 1.712, 0.421], [4.351, 13.577, 6.533], [1.486, 14.06, 9.098], [1.676, 6.795, 8.679], [4.557, 5.143, 7.744], [3.878, 14.102, 3.112]], "Se": [[7.443, 4.85, 13.884], [6.417, 14.594, 7.268], [1.969, 14.367, 11.428], [9.614, 5.733, 4.662], [6.492, 9.468, 2.227], [11.41, 10.187, 7.555], [10.238, 6.888, 6.606], [14.51, 5.051, 1.651], [14.2, 9.963, 13.095], [2.256, 5.053, 7.13], [5.512, 10.585, 8.661], [13.0, 1.923, 10.359], [10.164, 10.427, 5.573], [13.976, 7.011, 9.067], [11.276, 14.102, 5.185], [4.058, 4.187, 3.588], [4.725, 11.636, 5.197], [12.722, 7.66, 3.959], [4.847, 6.811, 9.436], [9.693, 7.292, 1.244], [12.438, 2.435, 0.159], [7.936, 9.765, 13.188], [10.889, 12.132, 8.758], [9.615, 2.634, 11.926], [0.548, 10.691, 5.492], [7.898, 12.838, 6.875], [14.154, 5.731, 11.085], [4.022, 0.743, 10.795], [6.754, 2.576, 4.491], [1.535, 1.594, 8.097], [13.94, 13.1, 8.848], [2.919, 4.096, 14.54], [2.79, 8.658, 0.653], [5.866, 12.862, 3.555], [1.041, 2.053, 2.596], [9.195, 5.606, 8.434], [4.532, 0.913, 1.337], [3.155, 0.51, 5.166], [8.085, 1.117, 0.729], [6.564, 7.077, 2.527], [1.877, 7.217, 3.995], [9.088, 2.393, 4.527], [4.583, 7.655, 14.068], [12.724, 10.782, 11.464], [5.908, 13.042, 13.184], [8.777, 12.426, 1.248], [1.194, 8.603, 12.049], [10.182, 1.638, 8.28], [1.838, 12.973, 0.241], [13.409, 13.022, 11.149], [2.911, 6.213, 10.652], [4.93, 10.154, 11.004], [10.916, 9.257, 0.91], [3.007, 12.498, 8.184], [11.113, 13.969, 13.49], [0.051, 9.978, 1.887], [1.698, 2.459, 13.38], [2.122, 12.566, 2.528], [4.81, 11.635, 0.102], [9.416, 13.199, 12.031], [6.34, 3.983, 2.547], [5.084, 2.933, 8.479], [13.619, 6.606, 0.142], [7.633, 2.807, 10.617], [10.731, 6.983, 11.944], [9.204, 0.028, 4.124], [12.633, 4.112, 7.277], [12.453, 2.531, 3.701], [3.417, 8.63, 2.959], [6.137, 5.576, 6.046], [14.332, 13.991, 0.085], [7.009, 8.982, 7.775], [2.504, 8.897, 7.995], [0.28, 9.637, 7.559]], "Te": [[8.85, 3.488, 1.158], [2.558, 10.746, 11.436], [5.842, 8.078, 5.71], [8.38, 11.769, 9.177], [6.077, 3.163, 12.669], [8.698, 7.13, 10.318], [11.578, 11.897, 4.044], [14.116, 3.622, 5.299], [11.809, 4.727, 11.259]]}}, "run_times": ["melt and quench on a learned NEP in LAMMPS, and an anneal on PET-MAD-S 1.6, 6 runs (100 atoms): 685 to 764 s each on 4 vCPUs (Intel Xeon).", "r²SCAN+rVV10 relaxation in VASP, 6 runs (100 atoms): 620 to 1,971 s each on 16 vCPUs (AMD EPYC).", "r²SCAN response to a field in VASP, 3 runs (100 atoms): 2,363 to 2,807 s each on 16 vCPUs (AMD EPYC).", "r²SCAN+rVV10 force constants in VASP, 3 runs (100 atoms): 487 to 849 s each on 16 vCPUs (AMD EPYC, Intel Xeon).", "r²SCAN+rVV10 elastic constants in VASP, 6 runs (100 atoms): 823 to 1,274 s each on 16 vCPUs (AMD EPYC, Intel Xeon).", "HSE06 levels in VASP, 4 runs (100 atoms): 158 to 230 s each on 16 vCPUs (AMD EPYC, Intel Xeon).", "r²SCAN optical spectrum in VASP, 4 runs (100 atoms): 502 to 868 s each on 16 vCPUs (AMD EPYC, Intel Xeon).", "r²SCAN response to a field in VASP, with no result: 112 s on 16 vCPUs (Intel Xeon)."]}